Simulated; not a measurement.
{"series": "Responses to fields and strains: GaN with n La on cation sites, in a cell of 48 formula units, as a film at +3% strain", "what_changes": "the number n", "about": "These values are gathered from the members' own records, and the series may have further members that aren't given here. A pair of members is compared in the methods that have both. The methods disagree on it if two put it in opposite orders, each by more than any stated margin, and it's otherwise too close to tell if one is within that margin. Signs are counted likewise. A percentage is null where the mean size is within the margin. Agreement between methods doesn't show that they're right.", "quantities": [{"quantity": "the wurtzite phase's static permittivity along c", "methods_and_checks": ["DFT, for one domain at 0 K, from structures that the learned potential PET-MAD proposed. Each functional has its own relaxations. Against measurements, the static permittivity of stress-free cells in r²SCAN+rVV10 had errors of +0 to +1% (2 values) in GaN."], "members": [{"member": "n = 0 (Ga48N48)", "r²SCAN+rVV10": 10.91, "r²SCAN": 10.96, "PBEsol": 11.63, "LDA": 11.11}, {"member": "n = 4 (Ga44La4N48)", "r²SCAN+rVV10": 12.81, "r²SCAN": 12.89, "PBEsol": 13.74, "LDA": 13.19}, {"member": "n = 8 (Ga40La8N48)", "r²SCAN+rVV10": 14.84, "r²SCAN": 14.98, "PBEsol": 16.01, "LDA": 15.4}, {"member": "n = 16 (Ga32La16N48)", "r²SCAN+rVV10": 20.85, "r²SCAN": 21.54, "PBEsol": 22.24, "LDA": 21.27}], "agreement": {"margin": 0.05, "all methods": {"on_each_member's_sign": {"agree": 4, "disagree": 0}, "on_each_pair's_order": {"agree": 6, "disagree": 0}}, "r²SCAN against r²SCAN+rVV10": {"on_each_member's_sign": {"agree": 4, "disagree": 0}, "on_each_pair's_order": {"agree": 6, "disagree": 0}, "mean_difference": 0.24, "mean_absolute_difference_as_percent_of_the_mean_size": 1.6, "mean_absolute_difference_in_changes_between_members_as_percent_of_their_mean_size": 6.2}, "PBEsol against r²SCAN+rVV10": {"on_each_member's_sign": {"agree": 4, "disagree": 0}, "on_each_pair's_order": {"agree": 6, "disagree": 0}, "mean_difference": 1.05, "mean_absolute_difference_as_percent_of_the_mean_size": 7.1, "mean_absolute_difference_in_changes_between_members_as_percent_of_their_mean_size": 7.1}, "LDA against r²SCAN+rVV10": {"on_each_member's_sign": {"agree": 4, "disagree": 0}, "on_each_pair's_order": {"agree": 6, "disagree": 0}, "mean_difference": 0.39, "mean_absolute_difference_as_percent_of_the_mean_size": 2.6, "mean_absolute_difference_in_changes_between_members_as_percent_of_their_mean_size": 3.5}}}, {"quantity": "the wurtzite phase's e33, in C/m²", "methods_and_checks": ["DFT, for one domain at 0 K, from structures that the learned potential PET-MAD proposed. Each functional has its own relaxations. This quantity wasn't checked against measurements in GaN."], "members": [{"member": "n = 0 (Ga48N48)", "r²SCAN+rVV10": 1.14, "r²SCAN": 1.08, "PBEsol": 1.1, "LDA": 1.15}, {"member": "n = 4 (Ga44La4N48)", "r²SCAN+rVV10": 1.29, "r²SCAN": 1.22, "PBEsol": 1.3, "LDA": 1.36}, {"member": "n = 8 (Ga40La8N48)", "r²SCAN+rVV10": 1.27, "r²SCAN": 1.21, "PBEsol": 1.35, "LDA": 1.39}, {"member": "n = 16 (Ga32La16N48)", "r²SCAN+rVV10": 1.18, "r²SCAN": 1.1, "PBEsol": 1.31, "LDA": 1.31}], "agreement": {"margin": 0.015, "all methods": {"on_each_member's_sign": {"agree": 4, "disagree": 0}, "on_each_pair's_order": {"agree": 4, "disagree": 1, "too_close_to_tell": 1}}, "r²SCAN against r²SCAN+rVV10": {"on_each_member's_sign": {"agree": 4, "disagree": 0}, "on_each_pair's_order": {"agree": 5, "disagree": 0, "too_close_to_tell": 1}, "mean_difference": -0.0675, "mean_absolute_difference_as_percent_of_the_mean_size": 5.5, "mean_absolute_difference_in_changes_between_members_as_percent_of_their_mean_size": 13.0}, "PBEsol against r²SCAN+rVV10": {"on_each_member's_sign": {"agree": 4, "disagree": 0}, "on_each_pair's_order": {"agree": 4, "disagree": 1, "too_close_to_tell": 1}, "mean_difference": 0.045, "mean_absolute_difference_as_percent_of_the_mean_size": 5.3, "mean_absolute_difference_in_changes_between_members_as_percent_of_their_mean_size": 107.4}, "LDA against r²SCAN+rVV10": {"on_each_member's_sign": {"agree": 4, "disagree": 0}, "on_each_pair's_order": {"agree": 5, "disagree": 1}, "mean_difference": 0.0825, "mean_absolute_difference_as_percent_of_the_mean_size": 6.8, "mean_absolute_difference_in_changes_between_members_as_percent_of_their_mean_size": 75.9}}}, {"quantity": "the wurtzite phase's d33 with its plane clamped, in pm/V", "methods_and_checks": ["DFT, for one domain at 0 K, from structures that the learned potential PET-MAD proposed. Each functional has its own relaxations. This quantity wasn't checked against measurements in GaN."], "members": [{"member": "n = 0 (Ga48N48)", "r²SCAN+rVV10": 3.33, "r²SCAN": 3.19, "PBEsol": 3.39, "LDA": 3.33}, {"member": "n = 4 (Ga44La4N48)", "r²SCAN+rVV10": 4.33, "r²SCAN": 4.16, "PBEsol": 4.68, "LDA": 4.54}, {"member": "n = 8 (Ga40La8N48)", "r²SCAN+rVV10": 4.85, "r²SCAN": 4.69, "PBEsol": 5.52, "LDA": 5.31}, {"member": "n = 16 (Ga32La16N48)", "r²SCAN+rVV10": 5.78, "r²SCAN": 5.52, "PBEsol": 6.84, "LDA": 6.4}], "agreement": {"margin": 0.05, "all methods": {"on_each_member's_sign": {"agree": 4, "disagree": 0}, "on_each_pair's_order": {"agree": 6, "disagree": 0}}, "r²SCAN against r²SCAN+rVV10": {"on_each_member's_sign": {"agree": 4, "disagree": 0}, "on_each_pair's_order": {"agree": 6, "disagree": 0}, "mean_difference": -0.182, "mean_absolute_difference_as_percent_of_the_mean_size": 4.0, "mean_absolute_difference_in_changes_between_members_as_percent_of_their_mean_size": 4.7}, "PBEsol against r²SCAN+rVV10": {"on_each_member's_sign": {"agree": 4, "disagree": 0}, "on_each_pair's_order": {"agree": 6, "disagree": 0}, "mean_difference": 0.535, "mean_absolute_difference_as_percent_of_the_mean_size": 11.7, "mean_absolute_difference_in_changes_between_members_as_percent_of_their_mean_size": 42.2}, "LDA against r²SCAN+rVV10": {"on_each_member's_sign": {"agree": 4, "disagree": 0}, "on_each_pair's_order": {"agree": 6, "disagree": 0}, "mean_difference": 0.323, "mean_absolute_difference_as_percent_of_the_mean_size": 7.1, "mean_absolute_difference_in_changes_between_members_as_percent_of_their_mean_size": 26.8}}}, {"quantity": "the wurtzite phase's thickness coupling kt², in %", "methods_and_checks": ["DFT, for one domain at 0 K, from structures that the learned potential PET-MAD proposed. Each functional has its own relaxations. This quantity wasn't checked against measurements in GaN."], "members": [{"member": "n = 0 (Ga48N48)", "r²SCAN+rVV10": 3.8, "r²SCAN": 3.4, "PBEsol": 3.5, "LDA": 3.8}, {"member": "n = 4 (Ga44La4N48)", "r²SCAN+rVV10": 4.7, "r²SCAN": 4.3, "PBEsol": 4.8, "LDA": 5.0}, {"member": "n = 8 (Ga40La8N48)", "r²SCAN+rVV10": 4.5, "r²SCAN": 4.1, "PBEsol": 5.0, "LDA": 5.1}, {"member": "n = 16 (Ga32La16N48)", "r²SCAN+rVV10": 3.6, "r²SCAN": 3.1, "PBEsol": 4.3, "LDA": 4.3}], "agreement": {"margin": 0.15, "all methods": {"on_each_member's_sign": {"agree": 4, "disagree": 0}, "on_each_pair's_order": {"agree": 4, "disagree": 2}}, "r²SCAN against r²SCAN+rVV10": {"on_each_member's_sign": {"agree": 4, "disagree": 0}, "on_each_pair's_order": {"agree": 6, "disagree": 0}, "mean_difference": -0.425, "mean_absolute_difference_as_percent_of_the_mean_size": 10.2, "mean_absolute_difference_in_changes_between_members_as_percent_of_their_mean_size": 7.5}, "PBEsol against r²SCAN+rVV10": {"on_each_member's_sign": {"agree": 4, "disagree": 0}, "on_each_pair's_order": {"agree": 4, "disagree": 2}, "mean_difference": 0.25, "mean_absolute_difference_as_percent_of_the_mean_size": 9.6, "mean_absolute_difference_in_changes_between_members_as_percent_of_their_mean_size": 85.0}, "LDA against r²SCAN+rVV10": {"on_each_member's_sign": {"agree": 4, "disagree": 0}, "on_each_pair's_order": {"agree": 4, "disagree": 1, "too_close_to_tell": 1}, "mean_difference": 0.4, "mean_absolute_difference_as_percent_of_the_mean_size": 9.6, "mean_absolute_difference_in_changes_between_members_as_percent_of_their_mean_size": 60.0}}}, {"quantity": "the wurtzite phase's C33, in GPa", "methods_and_checks": ["DFT, for one domain at 0 K, from structures that the learned potential PET-MAD proposed. Each functional has its own relaxations. Against measurements, the stiffness of stress-free cells in r²SCAN+rVV10 had errors of −2 to +5% (5 values) in GaN."], "members": [{"member": "n = 0 (Ga48N48)", "r²SCAN+rVV10": 343.0, "r²SCAN": 340.0, "PBEsol": 324.0, "LDA": 347.0}, {"member": "n = 4 (Ga44La4N48)", "r²SCAN+rVV10": 297.0, "r²SCAN": 294.0, "PBEsol": 279.0, "LDA": 299.0}, {"member": "n = 8 (Ga40La8N48)", "r²SCAN+rVV10": 262.0, "r²SCAN": 258.0, "PBEsol": 244.0, "LDA": 261.0}, {"member": "n = 16 (Ga32La16N48)", "r²SCAN+rVV10": 205.0, "r²SCAN": 199.0, "PBEsol": 191.0, "LDA": 205.0}], "agreement": {"margin": 1.5, "all methods": {"on_each_member's_sign": {"agree": 4, "disagree": 0}, "on_each_pair's_order": {"agree": 6, "disagree": 0}}, "r²SCAN against r²SCAN+rVV10": {"on_each_member's_sign": {"agree": 4, "disagree": 0}, "on_each_pair's_order": {"agree": 6, "disagree": 0}, "mean_difference": -4.0, "mean_absolute_difference_as_percent_of_the_mean_size": 1.4, "mean_absolute_difference_in_changes_between_members_as_percent_of_their_mean_size": 2.2}, "PBEsol against r²SCAN+rVV10": {"on_each_member's_sign": {"agree": 4, "disagree": 0}, "on_each_pair's_order": {"agree": 6, "disagree": 0}, "mean_difference": -17.2, "mean_absolute_difference_as_percent_of_the_mean_size": 6.2, "mean_absolute_difference_in_changes_between_members_as_percent_of_their_mean_size": 3.3}, "LDA against r²SCAN+rVV10": {"on_each_member's_sign": {"agree": 4, "disagree": 0}, "on_each_pair's_order": {"agree": 6, "disagree": 0}, "mean_difference": 1.25, "mean_absolute_difference_as_percent_of_the_mean_size": 0.6, "mean_absolute_difference_in_changes_between_members_as_percent_of_their_mean_size": 3.8}}}]}